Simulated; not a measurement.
{"formula": "InNbO4", "space_group": "Pnc2", "property": "band gap", "method": {"name": "HSE06, without phonons or spin–orbit coupling, but for the values that name the coupling", "program": "dft"}, "notes": ["HSE06's band edges were sought on its k-mesh, at points where the ground state's bands lie at or near their edges, and where its own levels pointed to a narrower gap. So a place that symmetry doesn't fix is usually taken from those bands, and is only rough.", "Coordinates of k are in the reciprocal axes of the conventional cell."], "caution": "The crystal's structure or ground state is in some doubt; see the notes after the results.", "structure": {"cell": {"a": 5.2, "b": 4.831, "c": 5.808}, "sites": [["In", "2a", 0, 0, 0], ["Nb", "2b", 0.5, 0, 0.3729], ["O", "4c", 0.1947, 0.2097, 0.2873], ["O", "4c", 0.3434, 0.7424, 0.5695]], "relaxed_in": "r²SCAN", "starting_structure": "a guess, made by putting other elements into a known structure and scaling its cell"}, "values": {"band_gap_eV": 4.89, "gap_type": "indirect", "valence_top_at": "near k = (0.23, 0, 0)", "conduction_bottom_at": "near k = (0, 0.21, 0)", "least_direct_gap_eV": 4.94, "least_direct_gap_at": "near k = (0.2, 0.21, 0)", "band_gap_with_spin_orbit_eV": 4.86}, "ground_state": {"method": "r²SCAN", "program": "dft", "energy_above_hull_meV_per_atom": 24, "band_gap_eV": 3.83, "magnetic_order": "none"}, "notes_on_the_results": {"notes": ["The gap with spin–orbit coupling is HSE06's, less the 0.03 eV that the coupling takes from the gap in r²SCAN on this structure.", "The remaining notes are on the crystal's structure and ground state.", "The crystal lies 24 meV per atom above another structure of this formula, a measured one (COD 1524100) in space group P2/c."], "on_the_method": {"known_error": "In our tests on 35 oxides of early transition metals to which it gave over 4 eV, HSE06's gap was always wider than the measured one, mostly an edge of absorption, by 1.0 eV on average."}}, "run_times": {"this_property": ["HSE06 single point with band energies (12 atoms, 36 k-points, bands at 12 k-points): 21 s on 16 vCPUs (AMD EPYC).", "r²SCAN+SOC single point with band energies (12 atoms, 72 k-points, with a search for the band edges over many further k-points): 18 s on 16 vCPUs (AMD EPYC).", "Together these used 10 vCPU-minutes.", "Of these, the runs added for a study of the band edges with spin–orbit coupling (methods run: r²SCAN+SOC) used 4.8 vCPU-minutes.", "A calculation may also rest on runs that weren't added for it."]}}